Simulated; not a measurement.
{"formula": "MoS2", "space_group": "P6_3/mmc", "property": "point defect", "of": {"defect": "S on Mo's site"}, "method": {"name": "HSE06 supercell at one k-point, with the atoms relaxed from where r²SCAN+rVV10 left them after a search in PBEsol, and corrected for its size, with r²SCAN+rVV10's changes of energy in a larger supercell of 114 atoms", "program": "VASP 6.6.1, with our DFT code for the band gap and the permittivities, and pydefect 0.10.1 for the correction", "known_error": "This sort of defect wasn't checked systematically, but donors' levels deeper than 0.1 eV were 0.3 eV from measured ones on average, and anion vacancies' 0.5 eV; those tests had no larger supercell and no relaxation in the hybrid."}, "notes": ["Charges from +2 to −2 were calculated, in a supercell of 54 atoms whose images lie 9.5 Å apart. There, at one mean-value k-point, away from Γ, VASP relaxed 20 defect structures with PBEsol, and then, with r²SCAN+rVV10, the best at each charge that the defect held. A relaxation stops, often at its first step in the second functional, once it is predicted to gain under 4 meV more in the first or 8 meV in the second, and that gain is counted. One that runs out of steps may have up to 50 meV left. The size correction (after Kumagai and Oba) uses a static permittivity of 5.8 to 14.8 by axis.", "Only the nearest neighbours are listed, so longer bonds may be left out."], "caution": "The crystal's structure or ground state is in some doubt; see the notes after the results.", "structure": {"cell": {"a": 3.173, "c": 12.435}, "sites": [["Mo", "2c", "1/3", "2/3", 0.25], ["S", "4f", "1/3", "2/3", 0.6249]], "relaxed_in": "r²SCAN+rVV10", "starting_structure": "a measured one from the Crystallography Open Database"}, "values": {"host_band_gap_eV": 1.45, "stable_charges": [0, -1], "transition_levels": [{"charges": "0/-1", "above_valence_band_eV": 0.8, "below_conduction_band_eV": 0.66}], "capture_of_a_carrier": {"charge_before": -1, "captures": "hole", "zero_phonon_line_eV": 0.8, "relaxation_energy_eV": 0.04, "mean_phonon_energy_meV": null, "huang_rhys_factor": null, "classical_barrier_to_nonradiative_capture_eV": null, "emission_peak_if_radiative_eV": 0.75, "emission_width_at_300_K_eV": 0.11}}, "ground_state": {"method": "r²SCAN+rVV10", "program": "our DFT code", "energy_above_hull_meV_per_atom": 0, "magnetic_order": "none"}, "notes_on_the_results": {"notes": ["VASP then relaxed the perfect cell and five of the defect's structures in HSE06, on the same lattice but without dispersion forces. The perfect cell's atoms moved by up to 0.02 Å, which gained 0.19 eV, and the defect's structures were given the same moves beforehand. The valence-band top is the perfect cell's highest level, moved by r²SCAN's step from its k-point to the true top. The gap of 1.45 eV is HSE06's by our DFT code on r²SCAN's structure, less the 0.02 eV by which relaxing narrowed it at the cell's k-point.", "With r²SCAN+rVV10, VASP also relaxed the states that are stable or nearly so in a larger supercell, of 114 atoms whose images lie 13.8 Å apart, and corrected them likewise. That changed their energies by +0.07 eV at +1, +0.02 eV at 0, 0.00 eV at −1 and −0.02 eV at −2. HSE06 wasn't run in that cell, and its energies at those charges are given the same changes.", "As the Fermi level rises through the gap, the defect's charge goes from 0 to −1. (0/−1) lies 0.80 eV above the valence-band top and 0.66 eV below the conduction-band bottom. No positive state was found to be stable in the gap (though the crossing (+1/0) lies only 0.26 eV inside the valence band).", "Counting from the valence-band top, the study from r²SCAN+rVV10's energies, in HSE06's gap of 1.47 eV on r²SCAN's structure, has (0/−1) at 0.80 eV; (−1/−2) at 1.40 eV.", "At a charge of 0, it has 4 S at 2.26 Å and 2 Mo at 2.59 Å, where Mo had 6 S at 2.39 Å, and lies 0.7 Å off the site. At a charge of −1, with one unpaired electron and 69% of the atoms' spin on two Mo, it has 4 S at 2.27 Å and 2 Mo at 2.59 Å, where Mo had 6 S at 2.39 Å, and lies 0.7 Å off the site.", "The defect's own relaxation in HSE06 gained 0.02 eV at +2, 0.04 eV at +1, 0.01 eV at 0, 0.01 eV at −1 and 0.01 eV at −2.", "At a charge of −1 the defect can capture a hole from the valence-band top, which frees 0.80 eV. The atoms then move, by 0.5 amu^½ Å in mass-weighted distance, and give 0.04 eV to phonons, so the emission peaks at 0.75 eV. They relax too little within the cell for the phonons' energy to be told from noise, but by a classical estimate the band is 0.11 eV wide at half its height at 300 K. As it came, that energy is 44 meV, for a Huang–Rhys factor of 1.0, which is only for information. The two states' parabolas cross 3.3 eV up, which is the classical barrier to capture without light. Any error in HSE06's gap passes into these energies. With so little relaxation the barrier can't be told from noise either. In our one test, HSE06 put the emission of C in GaN 0.6 eV too low.", "The remaining notes are on the crystal's structure and ground state.", "At its size, the gap in r²SCAN+rVV10 is typically 20 to 40% too narrow, by our tests, and can be under half the real one."]}, "run_times": {"this_property": ["Our DFT code, r²SCAN single point, 2 runs (6 atoms): 4 s (98 k-points) and 9 s (432 k-points) on 4 vCPUs (Intel Xeon).", "Our DFT code, r²SCAN single point with band energies, 4 runs (6 atoms): from 7 s (98 k-points, bands at 8 k-points) to 11 s (98 k-points, bands at 79 k-points) on 4 vCPUs (Intel Xeon), summing to 34 s.", "Our DFT code, HSE06 single point with band energies (6 atoms, 243 k-points, bands at 4 k-points): 47 s on 16 vCPUs (Intel Xeon).", "Our DFT code, r²SCAN DFPT Γ-point phonons, permittivity and Born charges with their ground state (6 atoms, 243 k-points, 243-point k-mesh for the density and further k-points of its own for the field's response): 12 s on 16 vCPUs (Intel Xeon).", "pydefect, finite-size charge corrections, 25 runs: 2 to 3 s each on 4 vCPUs, summing to 60 s.", "Its runs, timed or not, include those on the perfect crystal, and the semilocal search for the defect's structures."]}}